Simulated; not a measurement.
{"formula": "SrLaTe2", "space_group": "R-3m", "property": "Bader charges", "method": {"name": "r²SCAN+rVV10, with Bader's analysis of the density", "program": "our DFT code", "known_error": "In our tests on over 100 crystals, our DFT code's and VASP's mean charges of an element differed by 0.01 e in the median, and by about 0.3 e at most, in perchlorates, where our DFT code's match a calculation with all the electrons."}, "notes": ["A Bader charge is not an oxidation state: in a salt it's usually smaller, and in an alloy it also counts how the atoms share the space.", "Our own script averages the atoms' charges, and gives any maximum of the density on a bond between two like atoms of a non-metal or metalloid to those atoms.", "Electrons between the atoms, as in an electride, count as an atom's unless the density has a maximum there.", "The values leave out spin–orbit coupling."], "caution": "The crystal's structure or ground state is in some doubt; see the notes after the results.", "structure": {"cell": {"a": 4.593, "c": 22.996}, "sites": [["Sr", "3a", 0, 0, 0], ["La", "3b", 0, 0, 0.5], ["Te", "6c", 0, 0, 0.2489]], "relaxed_in": "r²SCAN+rVV10", "starting_structure": "a calculated one from the Alexandria database"}, "values": {"mean_charges_e": {"Sr": 1.42, "La": 1.56, "Te": -1.49}, "mean_basin_volumes_Å3": {"Sr": 20.3, "La": 25.1, "Te": 47.3}}, "ground_state": {"method": "r²SCAN+rVV10", "program": "our DFT code", "energy_above_hull_meV_per_atom": 41, "magnetic_order": "none"}, "notes_on_the_results": {"notes": ["The remaining notes are on the crystal's structure and ground state.", "Another structure of this formula, one from Alexandria in space group P-3m1, lies 29 meV per atom below the crystal."]}, "run_times": {"this_property": ["Our DFT code, r²SCAN+rVV10 single point with Bader charges (4 atoms, 1,728 k-points): 23 s on 4 vCPUs (AMD EPYC)."]}}